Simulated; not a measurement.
{"material": "Cd(0001) on C(0001) (graphite structure)", "family": "metal films on covalent crystals", "design": {"metal": "Cd(0001)", "substrate": "graphite(0001)"}, "interface": "Cd(0001) on C(0001) (graphite structure)", "metal_structure": "hcp", "model": "A clean film on a clean face, at 0 K. It is strained to a common cell with at least six of its atoms to a layer, and never to a smaller one or a multiple of that, even where the two lattices match, so it usually meets the face at many different sites. The work of adhesion is the work to part them, or twice the metal's surface energy if that is less. The contact angle follows from it by the Young–Dupré equation.", "method": "r²SCAN+rVV10 with PAW at 450 eV, in the DFT code. The learned potential PET-MAD searched for the face's reconstruction and the film's placing, and DFT relaxed the lowest that it found, with the ceramic's lower half held and the film's outer layers rigid. There is no dipole correction. The ceramic's surface energy is for a slab 50 Å thick, with four times the layers of the one under the film and all its atoms free, by r²SCAN+rVV10, with its own PAW datasets and a smooth cutoff centred on 450 eV, with a dipole correction and 0.05 eV of smearing. A slab half as thick gives the same within 1%. Each material's crystal, the ceramic's surface energy, the metal's and an insulator's band edges were calculated once beforehand, and aren't among this design's timed runs. The crystals and edges are from the DFT code, and a surface energy whose method isn't given above is from the DFT code.", "check_against_measurements": {"summary": "This method failed its check. The work of adhesion was compared with published wetting, mostly read at second hand. Nearly all is of liquid drops, whose works were divided by 0.78, the median ratio of the liquids' measured tensions to the calculated surface energies. On 27 pairs, changes were 0.65 J/m² off, where 0.45 was allowed and predicting none gives 0.61, and the values were 0.7 J/m² too high on average, perhaps because the measured faces were oxidised. Changes of metal on one crystal were 0.44 off, against 0.70, and changes of crystal 0.92, against 0.36. The angle was not scored, and the height and the barrier are unchecked. Only six of the listed crystals were compared, and no film of Sb, Bi or a compound.", "properties": {}}, "caution": "Some of these results are doubtful; see the notes after them.", "work_of_adhesion_J_per_m2": 0.45, "work_to_part_J_per_m2": 0.45, "work_to_part_before_sides_relax_J_per_m2": 0.45, "work_to_part_by_PET_MAD_J_per_m2": -0.06, "given_back_as_sides_relax_J_per_m2": {"film": 0.0, "ceramic": 0.0}, "contact_angle_degrees": 92, "metal_surface_energy_J_per_m2": 0.46, "ceramic_surface_energy_mean_of_both_faces_J_per_m2": 0.22, "first_layer_above_highest_ceramic_atom_angstrom": 3.52, "first_layer_to_nearest_ceramic_atom": {"Cd–C": {"least_angstrom": 3.54, "mean_angstrom": 3.59, "film_atoms": 9, "film_atoms_near_the_least": 9, "near_means_within_angstrom": 0.35}}, "in_the_top_angstrom_of_a_cell_of_the_bare_face": "2 C", "area_angstrom2": 67.9, "film_principal_strains": [-0.0061, -0.0061], "angle_as_laid_between_film_shortest_in_plane_bond_and_face_shortest_repeat_degrees": 13.9, "k_mesh": [3, 3, 1], "structure_relaxed_by_PET_MAD": {"cell_angstrom": [[-8.593, 2.126, 0.0], [2.455, -8.505, 0.0], [0.0, 0.0, 34.003]], "elements": ["C", "C", "C", "C", "C", "C", "C", "C", "C", "C", "C", "C", "C", "C", "C", "C", "C", "C", "C", "C", "C", "C", "C", "C", "C", "C", "C", "C", "C", "C", "C", "C", "C", "C", "C", "C", "C", "C", "C", "C", "C", "C", "C", "C", "C", "C", "C", "C", "C", "C", "C", "C", "C", "C", "C", "C", "C", "C", "C", "C", "C", "C", "C", "C", "C", "C", "C", "C", "C", "C", "C", "C", "C", "C", "C", "C", "C", "C", "C", "C", "C", "C", "C", "C", "C", "C", "C", "C", "C", "C", "C", "C", "C", "C", "C", "C", "C", "C", "C", "C", "C", "C", "C", "C", "Cd", "Cd", "Cd", "Cd", "Cd", "Cd", "Cd", "Cd", "Cd", "Cd", "Cd", "Cd", "Cd", "Cd", "Cd", "Cd", "Cd", "Cd", "Cd", "Cd", "Cd", "Cd", "Cd", "Cd", "Cd", "Cd", "Cd", "Cd", "Cd", "Cd", "Cd", "Cd", "Cd", "Cd", "Cd", "Cd"], "positions_angstrom": [[-3.719, -6.396, 5.5], [-4.947, -4.269, 5.5], [-6.174, -2.143, 5.5], [-7.402, -0.017, 5.5], [-1.264, -6.396, 5.5], [-2.492, -4.269, 5.5], [-3.719, -2.143, 5.5], [-4.947, -0.017, 5.5], [1.191, -6.396, 5.5], [-0.037, -4.269, 5.5], [-1.264, -2.143, 5.5], [-2.492, -0.017, 5.5], [-0.037, -0.017, 5.5], [-2.492, -5.687, 5.5], [-3.719, -3.561, 5.5], [-4.947, -1.434, 5.5], [-6.174, 0.692, 5.5], [-0.037, -5.687, 5.5], [-1.264, -3.561, 5.5], [-2.492, -1.434, 5.5], [-3.719, 0.692, 5.5], [-6.174, -3.561, 5.5], [-7.402, -1.434, 5.5], [-0.037, -1.434, 5.5], [1.191, -7.813, 5.5], [-4.947, -5.687, 5.5], [-3.683, -6.378, 9.065], [-4.91, -4.252, 9.065], [-6.138, -2.126, 9.065], [-7.365, 0.0, 9.065], [-1.228, -6.378, 9.065], [-2.455, -4.252, 9.065], [-3.683, -2.126, 9.065], [-4.91, 0.0, 9.065], [1.228, -6.378, 9.065], [0.0, -4.252, 9.065], [-1.228, -2.126, 9.065], [-2.455, 0.0, 9.065], [0.0, 0.0, 9.065], [-3.683, -4.961, 9.065], [-4.91, -2.835, 9.065], [-6.138, -0.709, 9.065], [-7.365, 1.418, 9.065], [-1.228, -4.961, 9.065], [-2.455, -2.835, 9.065], [-3.683, -0.709, 9.065], [-2.455, -7.087, 9.065], [1.228, -4.961, 9.065], [0.0, -2.835, 9.065], [-1.228, -0.709, 9.065], [-0.0, -7.087, 9.065], [-6.138, -4.961, 9.065], [-3.679, -6.383, 12.849], [-4.906, -4.257, 12.85], [-6.134, -2.131, 12.849], [-7.361, -0.005, 12.849], [-1.224, -6.383, 12.846], [-2.451, -4.257, 12.849], [-3.679, -2.131, 12.85], [-4.906, -0.005, 12.848], [1.232, -6.383, 12.846], [0.004, -4.257, 12.847], [-1.223, -2.131, 12.849], [-2.451, -0.005, 12.846], [0.004, -0.005, 12.849], [-2.451, -5.674, 12.848], [-3.679, -3.548, 12.85], [-4.906, -1.422, 12.849], [-6.134, 0.704, 12.848], [0.004, -5.674, 12.846], [-1.224, -3.548, 12.849], [-2.451, -1.422, 12.849], [-3.679, 0.704, 12.846], [-6.134, -3.548, 12.848], [-7.361, -1.422, 12.848], [0.004, -1.422, 12.849], [1.232, -7.8, 12.847], [-4.906, -5.674, 12.849], [-3.658, -6.368, 16.35], [-4.886, -4.242, 16.349], [-6.113, -2.116, 16.349], [-7.34, 0.01, 16.35], [-1.202, -6.368, 16.349], [-2.43, -4.243, 16.349], [-3.658, -2.116, 16.347], [-4.885, 0.01, 16.349], [1.252, -6.369, 16.349], [0.025, -4.243, 16.351], [-1.204, -2.116, 16.348], [-2.431, 0.01, 16.347], [-6.114, -6.369, 16.349], [-3.658, -4.951, 16.351], [-4.886, -2.825, 16.349], [-6.113, -0.698, 16.349], [-7.34, 1.428, 16.347], [-1.202, -4.951, 16.35], [-2.43, -2.825, 16.349], [-3.658, -0.698, 16.349], [-2.43, -7.077, 16.348], [1.252, -4.951, 16.35], [0.025, -2.825, 16.348], [-1.203, -0.698, 16.347], [0.025, -7.077, 16.347], [-6.113, -4.952, 16.35], [-1.558, -7.624, 19.875], [-3.195, -1.955, 19.889], [1.306, -8.334, 19.888], [-2.372, -4.786, 19.913], [-0.325, -2.664, 19.834], [-4.421, -6.916, 19.864], [0.491, -5.499, 19.895], [-6.056, -1.248, 19.881], [-5.234, -4.085, 19.856], [-4.417, -0.77, 22.859], [-3.599, -3.606, 22.857], [-1.552, -1.482, 22.854], [-2.78, -6.441, 22.862], [-0.731, -4.314, 22.86], [-7.282, -0.062, 22.848], [0.085, -7.15, 22.859], [-6.46, -2.898, 22.857], [-5.644, -5.734, 22.854], [-1.548, -7.623, 25.717], [-3.184, -1.953, 25.717], [1.317, -8.332, 25.717], [-2.366, -4.788, 25.717], [-0.32, -2.662, 25.717], [-4.412, -6.914, 25.717], [0.498, -5.497, 25.717], [-6.048, -1.244, 25.717], [-5.23, -4.079, 25.717], [-4.412, -0.772, 28.503], [-3.593, -3.607, 28.503], [-1.548, -1.48, 28.503], [-2.775, -6.442, 28.503], [-0.729, -4.315, 28.503], [-7.276, -0.063, 28.503], [0.089, -7.15, 28.503], [-6.458, -2.898, 28.503], [-5.639, -5.733, 28.503]]}, "structure_relaxed_by_DFT": {"cell_angstrom": [[-8.593, 2.126, 0.0], [2.455, -8.505, 0.0], [0.0, 0.0, 34.003]], "elements": ["C", "C", "C", "C", "C", "C", "C", "C", "C", "C", "C", "C", "C", "C", "C", "C", "C", "C", "C", "C", "C", "C", "C", "C", "C", "C", "C", "C", "C", "C", "C", "C", "C", "C", "C", "C", "C", "C", "C", "C", "C", "C", "C", "C", "C", "C", "C", "C", "C", "C", "C", "C", "C", "C", "C", "C", "C", "C", "C", "C", "C", "C", "C", "C", "C", "C", "C", "C", "C", "C", "C", "C", "C", "C", "C", "C", "C", "C", "C", "C", "C", "C", "C", "C", "C", "C", "C", "C", "C", "C", "C", "C", "C", "C", "C", "C", "C", "C", "C", "C", "C", "C", "C", "C", "Cd", "Cd", "Cd", "Cd", "Cd", "Cd", "Cd", "Cd", "Cd", "Cd", "Cd", "Cd", "Cd", "Cd", "Cd", "Cd", "Cd", "Cd", "Cd", "Cd", "Cd", "Cd", "Cd", "Cd", "Cd", "Cd", "Cd", "Cd", "Cd", "Cd", "Cd", "Cd", "Cd", "Cd", "Cd", "Cd"], "positions_angstrom": [[-3.719, -6.396, 5.5], [-4.947, -4.269, 5.5], [-6.174, -2.143, 5.5], [-7.402, -0.017, 5.5], [-1.264, -6.396, 5.5], [-2.492, -4.269, 5.5], [-3.719, -2.143, 5.5], [-4.947, -0.017, 5.5], [1.191, -6.396, 5.5], [-0.037, -4.269, 5.5], [-1.264, -2.143, 5.5], [-2.492, -0.017, 5.5], [-0.037, -0.017, 5.5], [-2.492, -5.687, 5.5], [-3.719, -3.561, 5.5], [-4.947, -1.434, 5.5], [-6.174, 0.692, 5.5], [-0.037, -5.687, 5.5], [-1.264, -3.561, 5.5], [-2.492, -1.434, 5.5], [-3.719, 0.692, 5.5], [-6.174, -3.561, 5.5], [-7.402, -1.434, 5.5], [-0.037, -1.434, 5.5], [1.191, -7.813, 5.5], [-4.947, -5.687, 5.5], [-3.683, -6.378, 9.065], [-4.91, -4.252, 9.065], [-6.138, -2.126, 9.065], [-7.365, 0.0, 9.065], [-1.228, -6.378, 9.065], [-2.455, -4.252, 9.065], [-3.683, -2.126, 9.065], [-4.91, 0.0, 9.065], [1.228, -6.378, 9.065], [0.0, -4.252, 9.065], [-1.228, -2.126, 9.065], [-2.455, 0.0, 9.065], [0.0, 0.0, 9.065], [-3.683, -4.961, 9.065], [-4.91, -2.835, 9.065], [-6.138, -0.709, 9.065], [-7.365, 1.418, 9.065], [-1.228, -4.961, 9.065], [-2.455, -2.835, 9.065], [-3.683, -0.709, 9.065], [-2.455, -7.087, 9.065], [1.228, -4.961, 9.065], [0.0, -2.835, 9.065], [-1.228, -0.709, 9.065], [0.0, -7.087, 9.065], [-6.138, -4.961, 9.065], [-3.673, -6.377, 12.495], [-4.9, -4.251, 12.495], [-6.128, -2.125, 12.495], [-7.355, 0.002, 12.495], [-1.218, -6.377, 12.494], [-2.445, -4.251, 12.495], [-3.673, -2.125, 12.495], [-4.9, 0.002, 12.494], [1.238, -6.377, 12.494], [0.01, -4.251, 12.494], [-1.218, -2.125, 12.495], [-2.445, 0.002, 12.494], [0.01, 0.002, 12.495], [-2.445, -5.668, 12.494], [-3.673, -3.542, 12.495], [-4.9, -1.416, 12.495], [-6.128, 0.71, 12.495], [0.01, -5.668, 12.494], [-1.218, -3.542, 12.495], [-2.445, -1.416, 12.494], [-3.673, 0.71, 12.494], [-6.128, -3.542, 12.495], [-7.355, -1.416, 12.495], [0.01, -1.416, 12.495], [1.238, -7.794, 12.494], [-4.9, -5.668, 12.495], [-3.664, -6.373, 15.908], [-4.892, -4.247, 15.912], [-6.119, -2.122, 15.909], [-7.347, 0.005, 15.91], [-1.209, -6.374, 15.898], [-2.436, -4.248, 15.91], [-3.664, -2.121, 15.909], [-4.891, 0.005, 15.903], [1.246, -6.374, 15.9], [0.018, -4.248, 15.906], [-1.209, -2.121, 15.909], [-2.437, 0.005, 15.898], [-6.12, -6.373, 15.907], [-3.664, -4.956, 15.911], [-4.892, -2.83, 15.911], [-6.119, -0.704, 15.91], [-7.347, 1.422, 15.911], [-1.209, -4.957, 15.904], [-2.436, -2.83, 15.91], [-3.664, -0.703, 15.902], [-2.436, -7.082, 15.902], [1.246, -4.956, 15.906], [0.019, -2.83, 15.912], [-1.209, -0.704, 15.904], [0.018, -7.082, 15.896], [-6.12, -4.956, 15.906], [-1.551, -7.621, 19.464], [-3.19, -1.954, 19.411], [1.312, -8.333, 19.437], [-2.368, -4.786, 19.422], [-0.323, -2.662, 19.446], [-4.416, -6.914, 19.412], [0.498, -5.496, 19.446], [-6.051, -1.244, 19.411], [-5.232, -4.082, 19.448], [-4.414, -0.772, 22.325], [-3.596, -3.605, 22.323], [-1.549, -1.479, 22.325], [-2.779, -6.44, 22.327], [-0.733, -4.312, 22.328], [-7.277, -0.062, 22.323], [0.087, -7.149, 22.332], [-6.46, -2.896, 22.326], [-5.64, -5.732, 22.326], [-1.55, -7.622, 25.162], [-3.187, -1.952, 25.162], [1.314, -8.33, 25.162], [-2.369, -4.787, 25.162], [-0.323, -2.661, 25.162], [-4.415, -6.913, 25.162], [0.496, -5.496, 25.162], [-6.051, -1.243, 25.162], [-5.233, -4.078, 25.162], [-4.415, -0.771, 27.948], [-3.596, -3.606, 27.948], [-1.55, -1.479, 27.948], [-2.778, -6.44, 27.948], [-0.732, -4.314, 27.948], [-7.279, -0.062, 27.948], [0.086, -7.149, 27.948], [-6.461, -2.897, 27.948], [-5.642, -5.732, 27.948]]}, "notes_on_the_results": {"warnings": ["The film lies on a thinner slab than the surface energy is for, and wasn't tried on a thicker one.", "PET-MAD has no long-range dispersion, and widens the gaps between this crystal's layers. The lowest is held 6% too wide. DFT may have stopped before the upper ones closed, so a rise of the whole top layer isn't the film's doing, and the work to part may be a little low.", "The film lies far from the ceramic, and its relaxation tested each atom's force but not the net pull on the film. So it may lie a little high, which would make the work to part a little low."]}, "run_times": ["search of a film's placings with PET-MAD (140 atoms): 142 s on 16 vCPUs (AMD EPYC).", "r²SCAN+rVV10 relaxation of a slab, 5 runs (36 to 140 atoms): 81 to 547 s each on 16 vCPUs (Intel Xeon)."]}